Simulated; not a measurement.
{"formula": "La5Bi4Sb", "space_group": "I4/m", "property": "band gap", "method": {"name": "HSE06, without phonons or spin–orbit coupling, but for the values that name the coupling", "program": "dft", "known_error": "In our tests HSE06 closed several narrow gaps, of up to 0.3 eV, and an optical one of 0.75 eV. A zero can also be false where the real crystal has a lower symmetry."}, "values": {"band_gap_eV": 0.0, "band_gap_with_spin_orbit_eV": 0.0}, "structure": {"cell": {"a": 10.445, "c": 6.606}, "sites": [["La", "2a", 0, 0, 0], ["La", "8h", 0.2026, 0.4008, 0], ["Bi", "8h", 0.0992, 0.6998, 0], ["Sb", "2b", 0, 0, 0.5]], "relaxed_in": "r²SCAN+rVV10", "starting_structure": "a calculated one from the Alexandria database"}, "ground_state": {"method": "r²SCAN+rVV10", "program": "dft", "energy_above_hull_meV_per_atom": 1, "band_gap_eV": 0.0, "band_gap_with_spin_orbit_eV": 0.0, "magnetic_order": "none"}, "notes_on_the_results": {"notes": ["The valence and conduction bands overlap, by at least 0.42 eV.", "When HSE06 is made self-consistent with spin–orbit coupling, any gap is still under 0.05 eV.", "The remaining notes are on the crystal's structure and ground state.", "Spin–orbit coupling takes the ground state's density of states at the Fermi level from 0.07 to 0.16 per eV per atom."]}, "run_times": {"this_property": ["HSE06 single point with band energies (10 atoms, 45 k-points, bands at 6 k-points): 33 s on 16 vCPUs (AMD EPYC).", "HSE06+SOC single point with band energies (10 atoms, 45 k-points, bands at 2 k-points): 2.4 min on 32 vCPUs (AMD EPYC).", "Together these used 85 vCPU-minutes."]}}